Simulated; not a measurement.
{"formula": "Pt5Cu", "space_group": "Cmmm", "property": "relaxed structure and formation energy", "method": {"name": "r²SCAN", "program": "dft", "known_error": "On alloys and other crystals with few anions or none in our tests, it missed measured formation enthalpies by 0.05 eV per atom and volumes by 1.5% on average. Its competing phases and elements may have used one too. Put on one zero, their energies agreed within 0.13 meV per atom in nine of ten, but about one magnetic run in fifty ended in another state."}, "notes": ["A learned potential took the relaxation's first steps, and DFT finished it. No distortion of lower symmetry was looked for, except any that an order of spins or orbitals brings, so the crystal may be unstable against one.", "The values with spin–orbit coupling rest on a further run, with no atom moved. All the others leave it out.", "The hull is built from a list of measured and predicted phases of these elements, in the same method. Most of those were relaxed by a learned potential and then loosely by DFT, which in a few left the potential's cell as it was.", "In our tests the cohesive energies of 22 transition metals missed by 0.4 eV per atom on average, and a compound carries its elements' errors in proportion.", "The states at the Fermi level are averaged over about 0.1 eV.", "A label such as Pt1 counts that element's sites, in the structure's order.", "The formation energy is relative to fcc Pt and fcc Cu.", "Our list of phases has no other structure of this formula, so none was compared."], "values": {"formation_energy_eV_per_atom": -0.096, "energy_above_hull_meV_per_atom": 6, "cohesive_energy_eV_per_atom": 5.48, "band_gap_eV": 0.0, "states_at_fermi_level_per_eV_per_atom": 0.89, "unenhanced_sommerfeld_coefficient_mJ_per_K2_per_mol_of_atoms": 2.11, "density_g_per_cm3": 19.55, "volume_Å3_per_atom": 14.71, "magnetic_order": "none", "formation_energy_with_spin_orbit_eV_per_atom": -0.088, "band_gap_with_spin_orbit_eV": 0.0, "states_at_fermi_level_with_spin_orbit_per_eV_per_atom": 0.91, "dimensions_of_bonding": 3, "is_polar": false, "nearest_neighbours_Å": {"Pt–Cu": 2.7, "Pt–Pt": 2.7}, "neighbours": {"Pt1": "8 Pt (4 at 2.70 and 4 at 2.75 Å) and 4 Cu at 2.75 Å [cuboctahedron]", "Pt2": "2 Cu at 2.74 Å and 10 Pt (6 at 2.75, 2 at 2.77 and 2 at 2.81 Å) [cuboctahedron]", "Pt3": "10 Pt at 2.70 to 2.86 Å and 2 Cu at 2.70 Å [cuboctahedron]", "Cu": "12 Pt (4 at 2.70, 4 at 2.74 and 4 at 2.75 Å) [cuboctahedron]"}, "shortest_distances_of_other_pairs_Å": {"Cu–Cu": 3.88}, "lowest_mixture_of_other_formulas": [{"formula": "Pt7Cu", "space_group": "Fm-3m", "share_of_atoms": 0.667, "formation_energy_eV_per_atom": -0.082, "structure_is_from": "the Materials Project"}, {"formula": "Pt3Cu", "space_group": "Cmmm", "share_of_atoms": 0.333, "formation_energy_eV_per_atom": -0.141, "structure_is_from": "Alexandria"}], "energy_above_that_mixture_meV_per_atom": 6}, "structure": {"cell": {"a": 3.885, "b": 11.701, "c": 3.883}, "sites": [["Pt", "2a", 0, 0, 0], ["Pt", "4i", 0, 0.3342, 0], ["Pt", "4j", 0, 0.1603, 0.5], ["Cu", "2c", 0.5, 0, 0.5]], "relaxed_in": "r²SCAN", "before_relaxation": {"source": "a calculated one from the Alexandria database", "space_group": "Cmmm", "cell": {"a": 3.929, "b": 11.793, "c": 3.922}, "sites": [["Pt", "2a", 0, 0, 0], ["Pt", "4i", 0, 0.3345, 0], ["Pt", "4j", 0, 0.1609, 0.5], ["Cu", "2c", 0.5, 0, 0.5]]}}, "notes_on_the_results": {"notes": ["The relaxed crystal is itself among the listed phases, one from Alexandria.", "No lower state came from starting with parallel or opposed spins."]}, "run_times": {"relaxation_and_ground_state": ["The learned potential PET-MAD, first guess at the structure, which DFT may not use (6 atoms): 14 s on 4 vCPUs (AMD EPYC).", "r²SCAN single point, 11 runs (6 atoms): from 8 s (324 k-points, light settings) to 21 s (324 k-points, spin-polarised, light settings) on 4 vCPUs (AMD EPYC), summing to 2.5 min.", "r²SCAN relaxation (6 atoms, 400 k-points, 5 steps): 15 s on 4 vCPUs (AMD EPYC).", "r²SCAN relaxation (6 atoms, 972 k-points, 4 steps): 9 s on 16 vCPUs (AMD EPYC).", "r²SCAN single point with band energies (6 atoms, 480 k-points, bands at 375 k-points): 7 s on 16 vCPUs (AMD EPYC).", "r²SCAN single point with density of states (6 atoms, 192 k-points, 1,536-point k-mesh for the density of states): 13 s on 4 vCPUs (AMD EPYC).", "r²SCAN+SOC single point with density of states (6 atoms, 192 k-points, 1,536-point k-mesh for the density of states): 17 s on 16 vCPUs (AMD EPYC).", "Together these used 22 vCPU-minutes."]}}